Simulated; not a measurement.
{"formula": "CdSnP2", "space_group": "I-42d", "property": "point defect", "of": {"defect": "Sn on Cd's site"}, "method": {"name": "DD-RSH-CAM supercell at one k-point, with the atoms held where r²SCAN+rVV10 left them after a search in PBEsol, and corrected for its size", "program": "VASP 6.6.1, with our DFT code for the band gap and the permittivities, and pydefect 0.10.1 for the correction", "known_error": "This sort of defect wasn't checked systematically, but donors' levels deeper than 0.1 eV were 0.4 eV from measured ones on average, and anion vacancies' 0.2 eV."}, "notes": ["Charges from +2 to −4 were calculated, in a supercell of 48 atoms whose images lie 11.0 Å apart. There, at one mean-value k-point, away from Γ, VASP relaxed 24 defect structures with PBEsol, and then, with r²SCAN+rVV10, the best at each charge that the defect held. A relaxation stops, often at its first step in the second functional, once it is predicted to gain under 4 meV more in the first or 8 meV in the second, and that gain is counted. One that runs out of steps may have up to 50 meV left. The size correction (after Kumagai and Oba) uses a static permittivity of 13.2 to 13.4 by axis.", "VASP then ran DD-RSH-CAM on four of the defect's structures and on the perfect cell, with the atoms held. Those are the states that were stable in r²SCAN or might become so, and the hybrid hasn't tested any other charge. The valence-band top is the perfect cell's highest level, moved by r²SCAN's step from its k-point to the true top, and the gap of 1.2 eV is DD-RSH-CAM's by our DFT code. These values leave out spin–orbit coupling, which hardly changes the ground state's gap. DD-RSH-CAM's share of exact exchange falls from 100% at short range to 10% at long range, which is the inverse of the crystal's electronic permittivity, and is half way between at 0.4 Å."], "caution": "Some of these results are doubtful; see the notes after them.", "values": {"host_band_gap_eV": 1.23, "stable_charges": [2, 1, 0], "further_charges_may_be_stable": true, "transition_levels": [{"charges": "+2/+1", "above_valence_band_eV": 1.18, "below_conduction_band_eV": 0.05}, {"charges": "+1/0", "above_valence_band_eV": null, "below_conduction_band_eV": null}]}, "structure": {"cell": {"a": 5.91, "c": 11.553}, "sites": [["Cd", "4a", 0, 0, 0], ["Sn", "4b", 0, 0, 0.5], ["P", "8d", 0.2571, 0.25, 0.125]], "relaxed_in": "r²SCAN+rVV10", "starting_structure": "a calculated one from the Materials Project"}, "ground_state": {"method": "r²SCAN+rVV10", "program": "our DFT code", "energy_above_hull_meV_per_atom": 0, "magnetic_order": "none"}, "notes_on_the_results": {"notes": ["As the Fermi level rises through the gap, the defect's charge goes from +2 to +1, then 0. (+2/+1) lies 1.18 eV above the valence-band top and 0.05 eV below the conduction-band bottom. (+1/0) isn't settled: at a charge of 0, a further electron may well be held like the one before it, but this method can't show by how much. It isn't known whether the defect can turn negative.", "Counting from the valence-band top, the study from r²SCAN+rVV10's energies, in HSE06's gap of 1.2 eV, has (+2/+1) at 1.00 eV; (+1/0) not settled. That puts (+2/+1) 0.20 eV below HSE06's conduction-band bottom. That study's energy at a charge of +1 isn't plain r²SCAN's, whose self-interaction tends to spread a carrier. The trapped electron's energy is taken from its orbital, as calculated in the same structure without that carrier. Not all of that study's levels are settled.", "At a charge of +2, it has 4 P at 2.55 Å, where Cd had 4 P at 2.56 Å. At a charge of +1, with one unpaired electron and 54% of the atoms' spin on one Sn and two P, it has 4 P at 2.62 Å, where Cd had 4 P at 2.56 Å.", "At a charge of −4 at least one starting structure didn't settle, or rearranged the whole cell, and is left out.", "These further numbers aren't settled. By DD-RSH-CAM's own states, at +2, +1 and 0, (+1/0) lies 0.11 eV inside the conduction band.", "Places off the site weren't searched at a charge of +2, and so small an ion may lie lower at one. Only the nearest neighbours are listed, so longer bonds may be left out.", "The remaining notes are on the crystal's structure and ground state.", "At its size, the gap in r²SCAN+rVV10 is typically 20 to 40% too narrow, by our tests, and can be under half the real one."]}, "run_times": {"this_property": ["Our DFT code, r²SCAN DFPT permittivity and Born charges with their ground state (8 atoms, 147 k-points, 147-point k-mesh for the density and further k-points of its own for the field's response): 35 s on 16 vCPUs (AMD EPYC).", "Our DFT code, RPA@r²SCAN dielectric matrix at one q-point with its ground state (8 atoms, 4 k-points, 842 empty bands, 150 eV screening cutoff): 15 s on 16 vCPUs (AMD EPYC).", "Our DFT code, DD-RSH-CAM single point (8 atoms, 75 k-points): 38 s on 16 vCPUs (AMD EPYC).", "Our DFT code, r²SCAN single point, 2 runs (8 atoms): 8 s (75 k-points) and 13 s (200 k-points) on 4 vCPUs (AMD EPYC).", "Our DFT code, r²SCAN single point with band energies, 3 runs (8 atoms): from 8 s (5×5×5 k-mesh, bands at 4 k-points) to 20 s (147 k-points, bands at 70 k-points) on 4 vCPUs (AMD EPYC), summing to 37 s.", "Our DFT code, HSE06 single point (8 atoms, 75 k-points): 27 s on 16 vCPUs (AMD EPYC).", "Our DFT code, r²SCAN DFPT Γ-point phonons, permittivity and Born charges with their ground state (8 atoms, 147 k-points, 147-point k-mesh for the density and further k-points of its own for the field's response): 46 s on 16 vCPUs (AMD EPYC).", "pydefect, finite-size charge corrections, 31 runs: 1 to 4 s each on 4 vCPUs (AMD EPYC), summing to 61 s.", "Its runs, timed or not, include those on the perfect crystal, and the semilocal search for the defect's structures."]}}